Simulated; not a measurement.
{"formula": "IrIn4S", "space_group": "Imma", "property": "band gap", "method": {"name": "HSE06, without phonons or spin–orbit coupling, but for the values that name the coupling", "program": "dft", "known_error": "In our tests HSE06 closed several narrow gaps, of up to 0.3 eV, and an optical one of 0.75 eV. A zero can also be false where the real crystal has a lower symmetry."}, "notes": ["The calculation keeps the crystal's symmetry, so it could miss a gap that needs orbitals or charges to order, or atoms to pair."], "structure": {"cell": {"a": 6.584, "b": 12.634, "c": 6.677}, "sites": [["Ir", "4a", 0, 0, 0], ["In", "8g", 0.25, 0.1046, 0.25], ["In", "8g", 0.25, 0.6322, 0.25], ["S", "4e", 0, 0.25, 0.4132]], "relaxed_in": "r²SCAN", "starting_structure": "a calculated one from the Alexandria database"}, "values": {"band_gap_eV": 0.0, "band_gap_with_spin_orbit_eV": 0.0}, "ground_state": {"method": "r²SCAN", "program": "dft", "energy_above_hull_meV_per_atom": 99, "band_gap_eV": 0.0, "band_gap_with_spin_orbit_eV": 0.0, "magnetic_order": "none"}, "notes_on_the_results": {"notes": ["When HSE06 is made self-consistent with spin–orbit coupling, there is still no gap."]}, "run_times": {"this_property": ["HSE06 single point with band energies (12 atoms, 4×4×4 k-mesh, bands at 5 k-points): 31 s on 16 vCPUs (AMD EPYC).", "HSE06 single point (12 atoms, 4×4×4 k-mesh): 22 s on 16 vCPUs (AMD EPYC).", "r²SCAN+SOC single point with band energies (12 atoms, 96 k-points, with a search for the band edges over many further k-points): 27 s on 16 vCPUs (AMD EPYC).", "HSE06+SOC single point with band energies (12 atoms, 4×4×4 k-mesh, bands at 1 k-point): 3.8 min on 32 vCPUs (Intel Xeon).", "Together these used 2.4 vCPU-hours."]}}